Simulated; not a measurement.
{"formula": "K2MnSnCl6", "space_group": "P-1", "property": "magnetic ground state among collinear orders", "method": {"name": "r²SCAN+U+rVV10 (U = 1.7 eV on Mn)", "program": "dft", "known_error": "On oxides and halides with a U in our tests, it told rightly whether a magnet has a net moment or is an antiferromagnet in 158 of 184, missed measured ordered moments by 0.3 μB on average, and gave an order to 10 of 11 that really have none. Its competing phases and elements may have used any of our builds. Put on one zero, their energies agreed within 0.13 meV per atom in nine of ten, but about one magnetic run in fifty ended in another state."}, "notes": ["The moments are spins alone, and a site's is that within a sphere whose radius is about 0.4 of its atom's shortest bond.", "The values with spin–orbit coupling rest on a further run, with no atom moved and the spins started along c. All the others leave it out.", "In our tests on five chlorides and bromides, the gap in r²SCAN with a U was up to 1.5 eV too narrow."], "caution": "Some of these results are doubtful; see the notes after them.", "values": {"magnetic_order": "antiferromagnetic", "kind_of_order_is_decided_in_this_method": true, "net_moment_μB_per_formula_unit": 0.0, "site_moments_μB": {"Mn": [4.47, -4.47]}, "with_spin_orbit": {"sizes_of_spin_moments_μB": {"Mn": 4.47}}, "without_it_on_the_same_k_points": {"sizes_of_spin_moments_μB": {"Mn": 4.47}}, "list_of_orders": [{"order": "the ground state's order (spins opposed in none of the Mn–Mn pairs at 7.23 Å, all at 7.29 Å, none at 7.31 Å and all at 7.41 Å)", "energy_meV_per_magnetic_atom": -3.9}, {"order": "spins opposed in all of the Mn–Mn pairs at 7.23 Å, none at 7.29 Å, none at 7.31 Å and all at 7.41 Å", "energy_meV_per_magnetic_atom": -3.9}, {"order": "spins opposed in half of the Mn–Mn pairs at 7.23 Å, none at 7.29 Å, all at 7.31 Å and none at 7.41 Å", "energy_meV_per_magnetic_atom": -3.6}, {"order": "spins opposed in half of the Mn–Mn pairs at 7.23 Å, all at 7.29 Å, all at 7.31 Å and none at 7.41 Å", "energy_meV_per_magnetic_atom": -3.5}, {"order": "parallel spins", "energy_meV_per_magnetic_atom": 0}]}, "structure": {"cell": {"a": 7.23, "b": 7.227, "c": 7.288, "alpha": 118.64, "beta": 90.48, "gamma": 119.3}, "sites": [["K", "2i", 0.2416, 0.5046, 0.7706], ["Mn", "1a", 0, 0, 0], ["Sn", "1f", 0.5, 0, 0.5], ["Cl", "2i", 0.1925, 0.4766, 0.1941], ["Cl", "2i", 0.2058, 0.071, 0.3348], ["Cl", "2i", 0.3094, 0.0134, 0.8357]], "relaxed_in": "r²SCAN+U+rVV10 (U = 1.7 eV on Mn)", "starting_structure": "a calculated one from the Alexandria database"}, "ground_state": {"method": "r²SCAN+U+rVV10", "program": "dft", "energy_above_hull_meV_per_atom": 40}, "notes_on_the_results": {"notes": ["By their coarse meshes of k-points, the list's energies can be several meV off.", "Spins are parallel out to 7.23 Å, and opposed in all of the Mn–Mn pairs at 7.29 Å and in none at 7.31 Å. The spins form alternating (001) layers, 6.1 Å apart. With its spins parallel, the net moment is 5.00 μB per formula unit, which counts the spin outside the spheres too.", "This is the lowest state found from eight collinear starts. The list's distances and energies, per Mn, are from rougher runs with fewer k-points, on the structure relaxed from parallel spins. With the full k-points, and relaxed only where that promised a gain, this state lies 3.8 meV per Mn below parallel spins. Relaxing this order promised next to no gain, so its structure is the one to which the parallel start relaxed. The list leaves out further states, from −0.9 up."]}}